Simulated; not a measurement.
{"formula": "Ba2CuO2Se", "space_group": "P4/mmm", "property": "magnetic ground state among collinear orders", "method": {"name": "r²SCAN", "program": "dft", "known_error": "On oxides and halides that come out as metals without a U in our tests, it told rightly whether a magnet has a net moment or is an antiferromagnet in 25 of 44, and gave moments to 32 of 38 that have no magnetic order. Its competing phases and elements may have used any of our builds. Put on one zero, their energies agreed within 0.13 meV per atom in nine of ten, but about one magnetic run in fifty ended in another state."}, "notes": ["The moments are spins alone, and a site's is that within a sphere whose radius is about 0.4 of its atom's shortest bond.", "r²SCAN binds monovalent Cu in oxides too weakly against divalent Cu and the metal, by about 0.1 eV for each Cu atom in our test against measurement. So it makes Cu₂O unstable against CuO and Cu, though the real one is stable.", "Without a U, r²SCAN can turn an insulating oxide or halide with moments into a metal."], "caution": "Some of these results are doubtful; see the notes after them.", "structure": {"cell": {"a": 4.022, "c": 7.464}, "sites": [["Ba", "2g", 0, 0, 0.2479], ["Cu", "1c", 0.5, 0.5, 0], ["O", "2f", 0, 0.5, 0], ["Se", "1d", 0.5, 0.5, 0.5]], "relaxed_in": "r²SCAN", "starting_structure": "a calculated one from the Materials Project"}, "values": {"magnetic_order": "antiferromagnetic", "kind_of_order_is_decided_in_this_method": true, "net_moment_μB_per_formula_unit": 0.0, "site_moments_μB": {"Cu": [0.47, -0.47]}, "list_of_orders": [{"order": "the ground state's order (spins opposed in all of the Cu–Cu pairs at 4.02 Å and none at 7.50 Å)", "energy_meV_per_magnetic_atom": -49}, {"order": "spins opposed in all of the Cu–Cu pairs at 4.02 Å and all at 7.50 Å", "energy_meV_per_magnetic_atom": -44}, {"order": "no moments", "energy_meV_per_magnetic_atom": 0}]}, "ground_state": {"method": "r²SCAN", "program": "dft", "energy_above_hull_meV_per_atom": 18}, "notes_on_the_results": {"notes": ["By their coarse meshes of k-points, the list's energies can be several meV off.", "Spins are opposed in all of the Cu–Cu pairs at 4.02 Å and in none at 5.69 Å. The spins form alternating (110) layers, 2.8 Å apart. The pairs that O bridges at over 140° are Cu–O–Cu at 4.02 Å (180°), all opposed. Only some starts reach its moments, and DFT often gives such a metal moments that the real one lacks, so this one's may not be real.", "This is the lowest state found from nine collinear starts. The list's distances and energies, per Cu, are from rougher runs with fewer k-points, on the structure relaxed from parallel spins. With the two compared states relaxed and with the full k-points, this state lies 47 meV per Cu below the state without moments."]}}